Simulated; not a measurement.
{"material": "amorphous Si₈₀Al₂₀ oxynitride with 71% N", "nominal_atomic_percent": {"Al": 8.33, "N": 41.44, "O": 16.93, "Si": 33.3}, "how_its_cells_were_made": "The learned potential PET-MAD-S 1.6 cooled 6 melts of about 102 atoms (starting temperature 3700 to 4100 K) at 81 to 90 K/ps, with its pressure corrected to DFT's, to 45% of their starting temperature, and then to 300 K in a few ps. VASP, in r²SCAN+rVV10 without spin, then relaxed each glass's atoms and volume at 0 K. Springs kept the hot anions from pairing. So fast a quench leaves more disorder than a real glass has, and the composition may really crystallise or unmix.", "cell": "Number 6 of 6. One cell's values scatter about the glass's.", "atoms_in_the_cell": {"Al": 9, "N": 43, "O": 17, "Si": 34}, "structure": {"method": "A learned potential's quench, last relaxed in r²SCAN+rVV10 by our DFT code.", "cubic_cell_side_angstrom": 10.578, "positions_angstrom": {"Al": [[8.76, 3.68, 7.43], [3.03, 2.64, 1.04], [6.74, 4.13, 1.77], [4.33, 1.58, 6.47], [8.69, 0.54, 6.05], [1.45, 5.28, 2.68], [7.86, 9.23, 7.83], [1.69, 8.35, 1.72], [2.79, 5.31, 7.99]], "N": [[8.93, 7.57, 4.09], [4.57, 4.89, 8.4], [6.45, 7.25, 5.09], [7.19, 5.09, 6.98], [6.26, 9.19, 9.21], [5.21, 3.85, 2.88], [7.68, 5.8, 1.8], [7.74, 0.77, 10.36], [7.46, 8.49, 1.09], [9.76, 3.92, 5.82], [0.96, 9.34, 0.33], [8.95, 9.15, 9.36], [1.35, 9.2, 6.25], [5.2, 6.75, 0.14], [8.32, 7.69, 6.98], [3.66, 2.44, 4.79], [1.55, 4.95, 9.33], [3.71, 4.21, 0.33], [5.13, 5.0, 5.42], [8.03, 0.2, 2.49], [6.12, 1.4, 4.07], [0.93, 10.46, 8.7], [2.67, 7.04, 7.47], [10.38, 5.78, 3.19], [3.59, 10.53, 10.26], [9.67, 5.34, 8.04], [2.51, 1.14, 6.61], [7.77, 2.7, 2.1], [1.16, 2.52, 4.52], [2.72, 4.95, 3.97], [0.38, 6.67, 5.9], [5.83, 9.29, 3.6], [7.61, 9.77, 5.56], [3.79, 8.3, 5.27], [7.35, 6.65, 9.42], [1.71, 1.76, 0.1], [3.51, 8.84, 1.79], [1.28, 8.13, 3.59], [4.7, 6.64, 3.03], [1.48, 3.86, 1.5], [3.91, 1.41, 2.13], [8.75, 1.77, 4.74], [2.36, 6.47, 1.3]], "O": [[7.79, 5.07, 4.24], [1.84, 4.42, 6.52], [5.27, 7.37, 7.65], [5.57, 1.05, 8.75], [2.39, 10.5, 4.11], [10.44, 0.93, 6.3], [10.34, 2.97, 8.16], [3.91, 9.46, 7.92], [5.72, 10.29, 1.19], [5.11, 0.09, 6.05], [10.02, 1.57, 1.32], [7.94, 0.49, 7.68], [6.34, 4.17, 0.04], [10.0, 3.78, 10.55], [5.4, 2.82, 6.94], [0.37, 7.83, 8.48], [7.62, 2.89, 8.47]], "Si": [[6.81, 9.63, 2.23], [4.78, 10.22, 9.08], [5.0, 4.8, 10.06], [3.91, 8.08, 7.02], [6.12, 10.44, 4.86], [1.83, 0.14, 10.15], [1.15, 7.7, 7.08], [7.9, 8.09, 5.35], [1.23, 0.16, 7.08], [4.79, 2.26, 3.37], [10.2, 2.44, 5.21], [3.99, 7.21, 1.54], [2.35, 3.71, 5.0], [7.2, 1.43, 8.87], [5.85, 7.47, 9.16], [4.43, 5.07, 3.79], [5.11, 7.85, 4.21], [0.12, 5.11, 6.49], [5.51, 4.4, 7.05], [8.67, 6.03, 3.2], [2.24, 8.98, 4.75], [0.05, 9.12, 9.44], [0.03, 7.16, 4.23], [2.22, 4.99, 0.32], [4.12, 10.42, 1.35], [0.43, 2.69, 0.73], [0.02, 4.24, 9.12], [7.17, 6.84, 0.61], [7.67, 9.59, 10.32], [7.68, 1.66, 3.44], [6.73, 5.61, 5.35], [2.34, 1.31, 4.9], [8.19, 6.29, 7.93], [8.4, 1.37, 1.24]]}}, "density": {"method": "The volume that VASP's r²SCAN+rVV10 gave after the learned potential's quench.", "known_error": "It was 4% from the measured density (root mean square) in 45 oxide glasses and dense films.", "g_per_cm3": 2.91}, "thermal_conductivity": {"method": "Calculated by the harmonic theory of Allen and Feldman, in r²SCAN+rVV10 without spin, by our plane-wave PAW DFT code. That relaxed the cell's atoms again at its volume, to 0.003 eV/Å, and found its force constants by perturbation theory, at 500 eV and Γ. They were interpolated to 4×4×4 wavevectors, with the long-ranged forces of the Born charges. A mode's diffusivity sums its couplings to the others by the heat flux, and we gave that sum's delta function a Gaussian's standard deviation of 1.7 meV, which is four spacings of the lower half of the modes. The modes have Bose–Einstein statistics, and the structure is frozen at every temperature. Anharmonicity, the long free paths of sound waves, any electrons' heat and a film's interfaces are left out.", "known_error": "It usually reads low, and it failed its check on films. For about 55 bulk oxide glasses at room temperature, it gave a median 0.8 of the measured value, and 0.65 to 1.1 for eight in ten. About a quarter of those were measured as diffusivities, which we multiplied by our own heat capacities. For 19 oxide and nitride films the median was 0.8 too, but that range was 0.5 to 1.6, and it predicted the changes between one laboratory's films no better than assuming none. In–Zn and In–Ga–Zn oxides read 0.45 to 0.75, and no oxide of Hf or Zr could be checked. Other temperatures are nearly unchecked, and the cold values can be much lower still, as Si₃N₄'s was at 100 K.", "cautions": ["Some of these results are doubtful; see the notes after them."], "at_300_k_w_per_m_k": 1.3, "along_x_y_and_z_at_300_k_w_per_m_k": [1.35, 1.22, 1.31], "by_temperature_w_per_m_k": {"100 K": 0.474, "150 K": 0.772, "200 K": 1.0, "250 K": 1.17, "300 K": 1.3, "400 K": 1.46, "500 K": 1.57, "600 K": 1.63}, "notes_on_the_results": {"cautions": ["In this cell, halving or doubling the Gaussian changes the value at 100 K by 14%."]}}, "dielectric_response": {"method": "Perturbation theory in r²SCAN+rVV10 by our DFT code, on a shifted 2×2×2 mesh, with the ions' part from the harmonic modes at Γ. One soft mode can dominate that part in a cell.", "known_error": "These weren't themselves checked against measurements. In 356 oxide cells both constants were a median 2% above those of a method in VASP, whose static constant erred by about 25% against measured oxides. That one was 1.6 to 1.8 times too high for five of nine films with much La or Zr, and only 0.4 to 0.6 of the four highest measured constants, those of Nb₂O₅, SrTa₂O₆, LaLuO₃ and a bismuth borate.", "electronic_dielectric_constant": 3.57, "static_dielectric_constant": 7.56, "mean_born_charges_e": {"Al": 2.75, "N": -2.35, "O": -1.93, "Si": 3.21}}, "run_times": ["r²SCAN+rVV10 relaxation, perturbation theory with a field and Allen–Feldman sums in our DFT code (103 atoms): 372 s on 16 vCPUs (AMD EPYC)."]}